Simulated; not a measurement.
{"formula": "Tb2BiO2", "space_group": "I4/mmm", "property": "vacancy", "of": {"defect": "O vacancy", "charge": 0}, "method": {"name": "r²SCAN supercell, relaxed in a fixed cell", "program": "our DFT code", "known_error": "In 25 pure metals the vacancy's energy was 0.3 eV from the measured one on average and up to 1.1 eV off, and O's in twelve oxides 0.8 eV and up to 1.9; no alloy or metallic compound was checked, and of magnetic compounds only two oxides, whose O vacancies were 0.3 and 0.9 eV too high."}, "notes": ["It is in a supercell of 60 atoms that repeats every 11.0 Å.", "Its cell was run without spin, so no moment was looked for.", "The 4f electrons of Tb are held in the core, so their moments are left out, and their number can't change beside a vacancy.", "In the compound the chemical potential of O is at most its element's, and wherever it is lower, the vacancy costs less by as much.", "The values leave out spin–orbit coupling.", "The remaining notes are on the crystal's structure and ground state.", "Tb is calculated as trivalent, with its 4f electrons held in the core, so their moment and levels are left out. Its PAW file is pslibrary's, regenerated with an added f projector that was set by agreement with VASP.", "The ground state's values with spin–orbit coupling are our DFT code's without it, plus the changes that VASP finds in r²SCAN, since our DFT code can't add it with our PAW files that hold 4f electrons in the core."], "caution": "Some of these results are doubtful; see the notes after them.", "structure": {"cell": {"a": 3.879, "c": 13.531}, "sites": [["Tb", "4e", 0, 0, 0.3324], ["Bi", "2a", 0, 0, 0], ["O", "4d", 0, 0.5, 0.25]], "relaxed_in": "r²SCAN", "starting_structure": "a calculated one from the Materials Project"}, "values": {"formation_energy_with_its_atom_put_in_its_element_eV": 6.48, "the_same_with_no_atom_moved_eV": 6.82, "element_as": "O₂ molecules", "change_of_net_moment_without_4f_moments_muB": null}, "ground_state": {"method": "r²SCAN", "program": "our DFT code", "energy_above_hull_meV_per_atom": 0, "magnetic_order_without_4f_moments": "none"}, "notes_on_the_results": {"notes": ["The energy with no atom moved is rough, since it adds the gain by relaxing as found on the relaxation's coarser k-points.", "Relaxing moves the nearest atoms: 4 Tb by 0.25 Å outwards.", "The final run's finer k-points raised the vacancy's energy by 0.09 eV, which is included. A learned potential (PET-OMat) gave DFT its first guess. It finds the crystal itself ready to distort, which may be its own error, so it didn't look for other minima, and one may be lower."]}, "run_times": {"this_property": ["The learned potential PET-OMat, relaxations of a supercell with a vacancy (59 atoms, 1 defect position): 42 s on 16 vCPUs (AMD EPYC).", "Our DFT code, r²SCAN relaxation in a fixed cell, 2 runs (16 k-points, 5 steps): 31 s (59 atoms) and 43 s (60 atoms) on 16 vCPUs (AMD EPYC).", "Our DFT code, r²SCAN single point, 4 runs: from 36 s (5 atoms, 1,728 k-points) to 3.8 min (60 atoms, 144 k-points) on 16 vCPUs (AMD EPYC), summing to 7.0 min.", "Our DFT code, r²SCAN single point (5 atoms, 192 k-points): 6 s on 4 vCPUs (AMD EPYC).", "Together these used 2.4 vCPU-hours.", "Its runs, timed or not, include those on the perfect crystal, but not any shared ones behind its element's energy."]}}